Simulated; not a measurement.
{"material": "amorphous SiO₂/largely crystalline HfO₂ with an oxide layer of 75% Ba and 25% Pb", "family": "dipole layers between amorphous silica and largely crystalline hafnia", "design": {"dopant": "Pb", "codopant": "Ba", "share": 75}, "added_cations_1e14_per_cm2": {"Ba": 5.44, "Pb": 1.81}, "method": "Learned potentials made this structure. NEP89 quenched the two films, and PET-MAD relaxed them, and then, with every mass set to 25 u, melted the middle of the stack at 5000 K, held it at 3200 K for 4.5 ps, cooled it to 1400 K in 9 ps and then to 100 K, and relaxed it. r²SCAN at 500 eV (PAW, Γ point, dipole correction) then relaxed it for up to 12 steps, towards 0.12 eV/Å. Atoms tagged 0 stayed where the potentials put them, and those tagged 2 moved as one body. The undoped stacks' and crystalline oxides' values were calculated beforehand in the DFT code, with the same PAW files. A threshold shift is the vacuum step of a blank, which is the same stack with a layer of HfO₂, less this stack's.", "check_against_measurements": "This method missed its check: for six elements, differences between mean shifts were 0.32 V off, where 0.25 was allowed and predicting no change gives 0.44. That supports a large change's direction, and not its size. The other quantities are unchecked. No measured shift was compared for Ba. No measured shift was compared for Pb.", "limits": "There is no silicon channel, gate metal or fixed charge, and the layer was put at the interface by hand. The potentials have no explicit long-range electrostatics. PET-MAD's energies favour large dipoles more than r²SCAN's do, so it probably exaggerates differences between layers. The slab's free faces can set its gap. The melt's height is fixed by an assumed volume for each oxide, which the added thickness mostly repeats.", "note": "This is one small glass. Its step scatters from glass to glass by 0.6 to 1.2 V, depending on the layer, so only the mean of many is a prediction. A state's shares are as the DFT code divides it among the atoms, and another division would give other shares.", "zero_of_the_shifts": "The blank only adds HfO₂ to HfO₂, which should shift nothing, yet its vacuum step lies 0.26 ± 0.05 V from that of the stack with no layer, for an unknown cause. So the zero of these shifts is unsure by about that much, and those from the blank were mostly more negative than the measured ones.", "threshold_shift_of_all_cells_V": {"mean": -1.368, "standard_error": 0.085, "cells": 128, "mean_from_the_stack_with_no_layer": -1.103}, "r2SCAN": {"vacuum_step_hafnia_less_silica_eV": -0.204, "slab_gap_eV": 3.649, "highest_filled_state_shares": {"Si": 0.0, "O": 0.76, "Hf": 0.05, "Pb": 0.19, "Ba": 0.01}, "lowest_empty_state_shares": {"Si": 0.05, "O": 0.55, "Hf": 0.11, "Pb": 0.04, "Ba": 0.25}, "threshold_shift_V": -1.648, "largest_force_left_eV_per_angstrom": 0.107, "dopants": {"Ba": {"effective_coordination_number": 5.07, "oxygen_bond_angstrom": 2.661, "share_of_its_oxygens_on_Si": 0.5, "share_of_its_oxygens_on_Hf": 0.5}, "Pb": {"effective_coordination_number": 4.87, "oxygen_bond_angstrom": 2.45, "share_of_its_oxygens_on_Si": 0.2, "share_of_its_oxygens_on_Hf": 0.8}}, "Si_O_Si_bridges": 45, "oxygens_on_one_Si": 6, "O_O_bonds": 0}, "structure_from_the_learned_potentials": {"cell_angstrom": [10.5, 10.5, 30.0], "elements": "Si Si Si O O O O O Si O O O O O O O O O Si O Si O O O Si O O O O O Si O Si O O Si Si O Si Si Si O O O Si O O O Si O O Si O Si Si O O O O O O O O Si O O O Si Si O Si Si Hf O O Hf Hf O Hf O O O O O O Hf O Hf O Hf Hf O O Hf Hf O O O O Hf O O Hf O O O O Hf Hf Hf O Hf O O O O O Hf O O O O O Hf O Hf Hf O Hf O O O Hf O Hf O O O O O Hf O O O Pb Ba O Ba Ba O O O O Ba O Ba Ba O O Pb", "tags": "1010001100100101101101001010101101011000111101100110110100011001010110001221222122211212222212121222111211211122111121211121212211112222212111211111111111111111", "positions_angstrom": [[5.983, 9.354, 10.809], [5.356, 6.507, 6.014], [5.613, 1.437, 9.288], [4.18, 5.397, 5.853], [1.628, 4.806, 5.782], [1.114, 8.47, 7.948], [4.016, 5.073, 10.428], [2.175, 4.469, 12.277], [8.049, 5.33, 6.226], [6.78, 2.412, 8.679], [0.587, 1.941, 13.437], [6.089, 2.103, 6.162], [2.906, 4.525, 8.078], [3.597, 1.108, 12.835], [0.042, 10.028, 6.15], [7.589, 3.625, 11.638], [7.05, 8.789, 11.812], [6.75, 5.894, 5.421], [2.939, 5.584, 9.282], [6.321, 0.055, 9.75], [1.043, 8.726, 6.356], [5.593, 8.003, 9.874], [2.514, 9.02, 5.797], [9.442, 9.755, 8.482], [0.275, 1.976, 9.599], [4.476, 9.098, 7.7], [4.317, 6.125, 12.826], [7.927, 3.803, 6.735], [2.23, 9.27, 12.572], [8.487, 1.21, 6.931], [8.851, 3.831, 10.642], [0.303, 1.001, 10.871], [0.017, 8.71, 9.106], [10.143, 4.29, 11.553], [3.513, 2.834, 6.141], [10.286, 1.001, 12.446], [7.54, 2.437, 12.865], [0.571, 7.324, 5.696], [4.574, 1.642, 6.514], [4.758, 7.742, 8.534], [1.169, 4.363, 11.004], [8.728, 1.48, 12.391], [4.825, 2.077, 10.542], [4.511, 3.546, 12.64], [0.358, 5.767, 6.135], [1.386, 3.11, 9.983], [0.719, 8.962, 10.521], [5.62, 6.753, 7.597], [9.351, 6.058, 8.661], [1.522, 5.66, 10.088], [8.55, 5.147, 9.762], [4.083, 9.208, 6.12], [4.544, 9.749, 11.436], [3.767, 4.873, 12.052], [9.804, 0.37, 7.354], [9.623, 7.401, 9.449], [4.896, 7.964, 5.395], [0.142, 5.61, 7.756], [4.504, 1.344, 8.118], [10.237, 9.925, 12.833], [4.305, 9.33, 14.12], [0.369, 1.413, 8.058], [4.37, 0.25, 5.696], [3.688, 9.925, 12.801], [9.456, 5.36, 5.4], [0.393, 7.398, 12.84], [3.315, 7.041, 8.701], [0.707, 8.788, 12.153], [4.748, 2.02, 12.144], [8.207, 6.273, 7.547], [3.06, 4.377, 6.454], [7.349, 2.369, 7.143], [6.334, 7.623, 18.981], [10.01, 5.224, 24.549], [6.514, 8.031, 24.604], [8.184, 0.242, 20.437], [1.264, 9.182, 24.173], [10.012, 10.474, 24.55], [8.261, 3.932, 24.178], [8.286, 6.859, 19.017], [1.262, 7.712, 22.782], [1.261, 5.188, 22.591], [3.011, 5.224, 24.544], [8.903, 4.286, 18.57], [2.535, 8.631, 16.589], [3.012, 1.348, 23.074], [1.588, 5.039, 15.826], [8.264, 9.181, 24.177], [6.509, 2.782, 24.605], [6.511, 1.345, 23.08], [1.262, 3.932, 24.172], [8.26, 2.461, 22.791], [10.333, 2.918, 16.895], [3.013, 6.598, 23.074], [8.294, 5.153, 20.376], [4.77, 10.438, 22.592], [5.23, 5.902, 18.744], [3.013, 8.034, 24.6], [4.768, 5.188, 22.593], [4.762, 3.932, 24.175], [2.996, 0.665, 20.869], [2.972, 6.076, 20.834], [1.103, 10.427, 20.536], [8.263, 7.711, 22.788], [6.534, 8.179, 17.118], [4.508, 8.685, 19.303], [8.261, 5.185, 22.594], [0.172, 4.871, 17.156], [10.023, 7.819, 19.15], [1.345, 9.915, 17.414], [4.765, 7.712, 22.786], [10.01, 1.346, 23.077], [4.716, 1.03, 18.728], [9.291, 5.69, 15.994], [8.402, 1.39, 18.826], [6.547, 6.456, 20.97], [8.261, 10.436, 22.595], [3.102, 2.318, 18.478], [6.512, 5.222, 24.551], [9.758, 9.314, 20.419], [3.782, 3.444, 20.008], [10.115, 6.485, 20.926], [1.26, 10.437, 22.59], [10.017, 2.591, 19.05], [10.015, 8.034, 24.6], [4.908, 10.418, 20.335], [4.766, 9.182, 24.175], [1.26, 2.461, 22.783], [1.152, 5.099, 20.447], [9.998, 3.888, 20.735], [6.456, 1.144, 21.013], [10.052, 1.265, 20.947], [6.514, 6.596, 23.078], [4.763, 2.463, 22.785], [10.011, 6.597, 23.076], [6.513, 10.472, 24.553], [3.014, 10.475, 24.543], [6.845, 9.358, 19.962], [3.01, 2.784, 24.598], [6.7, 3.959, 20.222], [4.94, 4.937, 20.493], [2.514, 0.911, 16.786], [10.012, 2.784, 24.602], [0.734, 6.233, 18.684], [9.811, 3.978, 14.384], [8.52, 7.955, 15.537], [4.034, 3.204, 17.085], [2.436, 7.107, 14.419], [6.706, 6.381, 11.673], [6.176, 1.577, 12.751], [10.057, 8.892, 17.363], [9.297, 2.68, 9.633], [7.683, 3.162, 14.274], [6.601, 3.198, 17.719], [1.538, 8.929, 19.21], [2.539, 2.755, 14.981], [4.804, 9.991, 16.481], [1.055, 1.039, 18.854], [1.372, 3.736, 18.895], [3.126, 7.036, 18.336]]}, "structure_after_r2SCAN": {"cell_angstrom": [10.5, 10.5, 30.0], "elements": "Si Si Si O O O O O Si O O O O O O O O O Si O Si O O O Si O O O O O Si O Si O O Si Si O Si Si Si O O O Si O O O Si O O Si O Si Si O O O O O O O O Si O O O Si Si O Si Si Hf O O Hf Hf O Hf O O O O O O Hf O Hf O Hf Hf O O Hf Hf O O O O Hf O O Hf O O O O Hf Hf Hf O Hf O O O O O Hf O O O O O Hf O Hf Hf O Hf O O O Hf O Hf O O O O O Hf O O O Pb Ba O Ba Ba O O O O Ba O Ba Ba O O Pb", "tags": "1010001100100101101101001010101101011000111101100110110100011001010110001221222122211212222212121222111211211122111121211121212211112222212111211111111111111111", "positions_angstrom": [[6.036, 9.367, 10.714], [5.356, 6.507, 6.014], [5.639, 1.418, 9.265], [4.18, 5.397, 5.853], [1.628, 4.806, 5.782], [1.114, 8.47, 7.948], [4.089, 5.062, 10.36], [2.316, 4.448, 12.233], [8.049, 5.33, 6.226], [6.78, 2.412, 8.679], [0.803, 1.921, 13.459], [6.089, 2.103, 6.162], [2.906, 4.525, 8.078], [3.756, 1.172, 12.822], [0.042, 10.028, 6.15], [7.705, 3.674, 11.745], [7.144, 8.871, 11.707], [6.75, 5.894, 5.421], [2.971, 5.582, 9.277], [6.38, 0.028, 9.619], [1.043, 8.726, 6.356], [5.616, 7.982, 9.86], [2.514, 9.02, 5.797], [9.442, 9.755, 8.482], [0.31, 1.98, 9.608], [4.476, 9.098, 7.7], [4.442, 6.171, 12.722], [7.927, 3.803, 6.735], [2.335, 9.408, 12.51], [8.487, 1.21, 6.931], [8.933, 3.853, 10.702], [0.388, 1.011, 10.882], [0.017, 8.71, 9.106], [10.242, 4.299, 11.582], [3.513, 2.834, 6.141], [10.434, 1.039, 12.478], [7.684, 2.484, 12.966], [0.571, 7.324, 5.696], [4.574, 1.642, 6.514], [4.758, 7.742, 8.534], [1.253, 4.356, 11.01], [8.882, 1.542, 12.482], [4.94, 2.078, 10.546], [4.696, 3.615, 12.586], [0.358, 5.767, 6.135], [1.426, 3.118, 9.959], [0.742, 8.96, 10.509], [5.62, 6.753, 7.597], [9.351, 6.058, 8.661], [1.569, 5.664, 10.098], [8.605, 5.138, 9.783], [4.083, 9.208, 6.12], [4.601, 9.831, 11.292], [3.891, 4.898, 11.986], [9.804, 0.37, 7.354], [9.614, 7.408, 9.439], [4.896, 7.964, 5.395], [0.142, 5.61, 7.756], [4.504, 1.344, 8.118], [10.341, 9.955, 12.85], [4.554, 9.342, 13.925], [0.369, 1.413, 8.058], [4.37, 0.25, 5.696], [3.826, 10.004, 12.703], [9.456, 5.36, 5.4], [0.565, 7.478, 12.889], [3.315, 7.041, 8.701], [0.832, 8.842, 12.145], [4.913, 2.072, 12.144], [8.207, 6.273, 7.547], [3.06, 4.377, 6.454], [7.349, 2.369, 7.143], [7.011, 7.958, 18.74], [10.698, 5.576, 24.36], [7.201, 8.383, 24.415], [8.854, 0.544, 20.264], [1.951, 9.534, 23.984], [10.7, 10.826, 24.361], [8.948, 4.284, 23.989], [8.956, 7.171, 18.807], [1.95, 8.065, 22.594], [1.948, 5.54, 22.402], [3.698, 5.577, 24.355], [9.554, 4.565, 18.415], [3.184, 8.899, 16.454], [3.7, 1.701, 22.885], [2.191, 5.312, 15.765], [8.951, 9.533, 23.988], [7.196, 3.134, 24.416], [7.198, 1.697, 22.891], [1.949, 4.284, 23.984], [8.947, 2.813, 22.602], [10.925, 3.21, 16.64], [3.7, 6.951, 22.886], [8.95, 5.492, 20.204], [5.458, 10.79, 22.403], [5.931, 6.215, 18.536], [3.7, 8.387, 24.411], [5.455, 5.541, 22.404], [5.45, 4.284, 23.986], [3.676, 1.007, 20.638], [3.646, 6.394, 20.635], [1.778, 10.741, 20.348], [8.95, 8.063, 22.6], [7.154, 8.51, 16.872], [5.185, 8.979, 19.147], [8.948, 5.537, 22.405], [0.719, 5.194, 17.012], [10.686, 8.126, 18.992], [1.98, 10.174, 17.246], [5.452, 8.065, 22.597], [10.697, 1.698, 22.888], [5.39, 1.312, 18.498], [9.865, 5.945, 15.792], [9.083, 1.689, 18.654], [7.23, 6.808, 20.77], [8.948, 10.788, 22.406], [3.739, 2.592, 18.308], [7.199, 5.574, 24.363], [10.432, 9.639, 20.242], [4.529, 3.776, 19.738], [10.799, 6.827, 20.74], [1.948, 10.79, 22.402], [10.676, 2.89, 18.953], [10.702, 8.386, 24.412], [5.591, 10.74, 20.131], [5.453, 9.534, 23.986], [1.947, 2.813, 22.594], [1.818, 5.415, 20.268], [10.662, 4.226, 20.588], [7.132, 1.459, 20.814], [10.735, 1.603, 20.761], [7.201, 6.948, 22.889], [5.45, 2.815, 22.596], [10.698, 6.949, 22.887], [7.2, 10.824, 24.364], [3.701, 10.827, 24.354], [7.537, 9.693, 19.699], [3.697, 3.137, 24.41], [7.376, 4.292, 20.101], [5.622, 5.286, 20.311], [3.147, 1.16, 16.612], [10.7, 3.136, 24.413], [1.377, 6.523, 18.506], [10.03, 3.867, 14.533], [9.181, 8.256, 15.292], [4.597, 3.45, 16.867], [2.774, 7.311, 14.389], [6.853, 6.478, 11.793], [6.321, 1.624, 12.79], [10.72, 9.135, 17.163], [9.329, 2.675, 9.697], [7.811, 3.122, 14.417], [7.147, 3.424, 17.638], [2.195, 9.219, 19.05], [2.875, 2.998, 14.914], [5.398, 10.291, 16.165], [1.689, 1.336, 18.66], [2.01, 4.002, 18.735], [3.802, 7.338, 18.207]]}, "run_times": ["melt and quench of 2 cells with the learned potential PET-MAD, 64 runs (160 atoms): 2,989 to 5,808 s each on 4 vCPUs (AMD EPYC, Intel Xeon).", "r²SCAN relaxation, 128 runs (160 atoms): 133 to 1,210 s each on 16 vCPUs (AMD EPYC, Intel Xeon).", "HSE06 single point, 4 runs (160 atoms): 426 to 1,100 s each on 16 vCPUs (AMD EPYC, Intel Xeon)."]}